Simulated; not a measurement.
{"property": "binding energies and charge levels of a defect pair", "host": "silicon", "formula": "Si", "space_group": "Fd-3m", "defect": "As on a site of Si next to P on a site of Si", "symbol": "As_Si–P_Si", "method": "The defects' values and the gaps are calculated by DFT, and not measured. The main ones are the hybrid HSE06's, with r²SCAN's beside them where those were obtained. The program is the DFT code, a plane-wave PAW code, at 420 eV, with one mean-value k-point in each supercell. In every functional the cell is held at r²SCAN's lattice, and the host's sites and the distances between them are r²SCAN's. At each charge r²SCAN relaxed many starts in the small cell (sites, bonds made or broken, spins and random moves), and the best of those in the main cell. HSE06 then relaxed the best few at the charges that might be stable, with further starts where a carrier might settle on one atom. In the main cell the lowest states' energies add r²SCAN's change from that k-point to a 2×2×2 mesh. Charged cells have Kumagai and Oba's correction (Phys. Rev. B 89, 195205), by our own code, with the static permittivity. Band edges are the perfect crystal's in the same functional, a hybrid's from a coarse mesh plus r²SCAN's change to a fine one, and they aren't shifted to the measured gap. As a check of the size, r²SCAN's lowest structures were relaxed again in the large cell. There is no spin–orbit coupling, dispersion term or vibrational energy. Each run's spin is collinear and fixed. Open shells with no net spin were tried only on dangling bonds in a covalent crystal, or where some moments had turned over by themselves. Holes on separate anions were mostly tried only with parallel spins, so their net spin is undecided.", "known_error": "Against 60 measured levels of pairs, most of them in Si and none a deep one in an oxide, this method's HSE06 missed by 0.09 eV on average and by at most 0.42, so close levels or spins may be in the wrong order, and 14 of the 60 came out metastable or at or beyond a band's edge. Against 18 measured binding energies HSE06 missed by 0.21 eV on average and by at most 0.74, nearly always binding too strongly. Other functionals' values weren't checked against measurements. Levels in wide-gap oxides and nitrides are probably less sure, since they move with the share of exact exchange. The large cell moved about 95% of r²SCAN's levels and bindings by 0.09 eV or less, though it tends to move a layered host's further. Searching 61 defects again, with three times the random moves, found a lower state in HSE06 for 5 of them, by 0.2 to 0.5 eV, and at 7 of 183 stable charges.", "definitions": "The two parts are nearest neighbours of their kinds of site, and an interstitial lies beside its partner or on an atom beside it. A binding energy is the separate parts' energy less the pair's, so it's positive where they attract. At a fixed charge the parts share it in the cheapest way that their counted states allow, which may leave a hole (h⁺) or an electron (e⁻) to the crystal. At a given Fermi level each has its own stable charge, and electrons come and go at that level. A neutral defect is the lowest of its neutral state and its charged ones with their carriers given to the crystal, at the band's edge or self-trapped. Each charge has the lowest sites, shape and spin that were found for it, so a level may join states on unlike sites. Levels are thermodynamic. Stable charges, structures and unlabelled values are HSE06's. A level at or just beyond an edge is of a localised state, and may lie inside the real gap, above all where HSE06's is too narrow. Another functional's values are for the same charges, from its own valence band, and may lie outside its own gap. They're left out where no such state was obtained in it, or its lowest isn't counted. A state isn't counted if a carrier has over 30% of its weight spread on the far half of the atoms, so shallow, hydrogen-like levels are missing, and such a donor or acceptor shows as charged across the gap. Nor is one in which the host breaks down at an extreme charge, by joining its anions with more holes than the parts bring or by further atoms leaving their sites, though most that have a milder charge's shape do count, as do most pairs with v_O at +2. Such states weren't searched in full. A state's energy is its cell's less the perfect cell's, with its electrons exchanged at the valence band's top and no reservoir for its atoms. Its nearest atoms are in Å from its middle. An atom's moment is the spin in its share of the cell, which can be a neighbour's dangling bond's. A small v is a vacancy.", "notes_with_values_in_HSE06_unless_they_name_another_method": [], "band_gap_eV": {"HSE06": 1.14, "r2SCAN": 0.77}, "binding_energies": {"at_fixed_charge": [{"reaction": "As_Si(+1) + P_Si(+1) → As_Si–P_Si(+2)", "binding_eV": {"HSE06": -0.8, "r2SCAN": -0.78, "r2SCAN_in_the_large_cell": -0.78}}, {"reaction": "As_Si(+1) + P_Si(+1) + e⁻ → As_Si–P_Si(+1)", "binding_eV": {"HSE06": -0.14}}, {"reaction": "As_Si(+1) + P_Si(+1) + 2 e⁻ → As_Si–P_Si(0)", "binding_eV": {"HSE06": 0.28}}], "by_fermi_level_in_HSE06": [{"fermi_level": "the valence band's top", "reaction": "As_Si(+1) + P_Si(+1) → As_Si–P_Si(+2)", "binding_eV": {"HSE06": -0.8}}, {"fermi_level": "mid-gap", "reaction": "As_Si(+1) + P_Si(+1) + e⁻ → As_Si–P_Si(+1)", "binding_eV": {"HSE06": -0.71}}, {"fermi_level": "the conduction band's bottom", "reaction": "As_Si(+1) + P_Si(+1) + 2 e⁻ → As_Si–P_Si(0)", "binding_eV": {"HSE06": 0.28}}], "between_neutral_defects_in_HSE06": {"binding_eV": {"HSE06": 0.28}, "with_their_carriers_in_the_crystal": ["As_Si(+1)", "P_Si(+1)"]}, "further_apart_in_r2SCAN": {"charge": 2, "about": "Some pairings beyond nearest neighbours, on the nearest pair's kinds of site, each relaxed once at its spin, with no search. A negative energy means that it's bound more strongly.", "pairings": [{"sites_apart_Å": 3.85, "energy_above_the_nearest_pair_eV": {"r2SCAN": -0.46}}, {"sites_apart_Å": 4.52, "energy_above_the_nearest_pair_eV": {"r2SCAN": -0.52}}, {"sites_apart_Å": 5.45, "energy_above_the_nearest_pair_eV": {"r2SCAN": -0.56}}]}}, "stable_charges_in_HSE06": [2, 1, 0], "charge_transition_levels": [{"transition": "(+2/+1)", "above_valence_band_eV": {"HSE06": 0.48, "r2SCAN": 0.17, "r2SCAN_in_the_large_cell": 0.17}, "below_conduction_band_in_HSE06_eV": 0.67}, {"transition": "(+1/0)", "above_valence_band_eV": {"HSE06": 0.73, "r2SCAN": 0.5, "r2SCAN_in_the_large_cell": 0.48}, "below_conduction_band_in_HSE06_eV": 0.41}], "parts_alone": {"As_Si": {"stable_charges_in_HSE06": [1], "charge_transition_levels": []}, "P_Si": {"stable_charges_in_HSE06": [1], "charge_transition_levels": []}}, "states": [{"method": "HSE06, with r²SCAN's change to the finer mesh in its energy", "charge": 2, "stable_for_fermi_levels_eV": [0.0, 0.48], "net_spin_μB": 0, "structure": "One P lies on a 4-fold site of Si, with 3 Si at 2.35 Å and 1 As at 2.41 Å. One As lies on a 4-fold site of Si, with 1 P at 2.41 Å and 3 Si at 2.44 Å. Those two atoms are 2.41 Å apart.", "energy_eV": {"HSE06": -4341.131}, "of_which_Kumagai_Oba_correction_eV": 0.465, "nearest_atoms": ["P -0.69 -0.69 0.69", "As 0.69 0.69 -0.69", "Si 0.70 -2.03 2.03", "Si -2.03 0.70 2.03", "Si -2.03 -2.03 -0.70", "Si 2.10 -0.72 -2.10", "Si -0.72 2.10 -2.10", "Si 2.10 2.10 0.72"]}, {"method": "HSE06, with r²SCAN's change to the finer mesh in its energy", "charge": 1, "stable_for_fermi_levels_eV": [0.48, 0.73], "net_spin_μB": 1, "structure": "One As lies on a 4-fold site of Si, with 3 Si at 2.40 Å and 1 P at 2.67 Å. One P lies on a 4-fold site of Si, with 3 Si at 2.29 to 2.30 Å and 1 As at 2.67 Å. Those two atoms are 2.67 Å apart. Its largest moments, in μB, are 0.28 on P and 0.24 on As.", "energy_eV": {"HSE06": -4340.656}, "of_which_Kumagai_Oba_correction_eV": 0.131, "nearest_atoms": ["As 0.77 0.77 0.78", "P -0.77 -0.77 -0.78", "Si 0.67 -2.03 -2.04", "Si -2.03 0.67 -2.04", "Si -2.03 -2.03 0.67", "Si 2.14 -0.64 2.15", "Si -0.64 2.14 2.15", "Si 2.14 2.14 -0.64"]}, {"method": "HSE06, with r²SCAN's change to the finer mesh in its energy", "charge": 0, "stable_for_fermi_levels_eV": [0.73, 1.14], "net_spin_μB": 0, "structure": "One As lies on a 4-fold site of Si, with 3 Si at 2.39 Å. One P lies between the sites, with 3 Si at 2.25 Å. A 4-fold site of Si is empty, 2.26 Å from the As and 1.02 Å from the P. Those two atoms are 3.28 Å apart.", "energy_eV": {"HSE06": -4339.926}, "of_which_Kumagai_Oba_correction_eV": 0, "nearest_atoms": ["As -1.06 -1.07 1.07", "P 0.83 0.83 -0.83", "Si 1.65 1.65 1.10", "Si 1.65 -1.10 -1.65", "Si -1.10 1.65 -1.65", "Si 0.18 -2.51 2.51", "Si -2.51 0.17 2.51", "Si -2.51 -2.51 -0.18", "Si 3.01 0.24 -3.01", "Si 0.24 3.01 -3.01", "Si 3.01 3.01 -0.24"], "next_state_found": {"method": "HSE06, with r²SCAN's change to the finer mesh in its energy", "higher_by_eV": {"HSE06": 0.2}, "net_spin_μB": 0, "structure": "One As lies between the sites, with 3 Si at 2.34 Å. One P lies on a 4-fold site of Si, with 3 Si at 2.29 Å. A 4-fold site of Si is empty, 1.06 Å from the As and 2.36 Å from the P. Those two atoms are 3.43 Å apart."}}], "search": {"charges_tried": [-2, -1, 0, 1, 2, 3, 4], "r2SCAN_relaxations_in_the_small_cell": 322, "r2SCAN_relaxations_in_the_main_cell": 21, "HSE06_relaxations": 9}, "host_crystal": {"lattice": "relaxed in r²SCAN", "primitive_cell_Å": ["0.0000 2.7221 -2.7221", "-2.7221 -2.7221 0.0000", "0.0000 2.7221 2.7221"], "atoms_Å": ["Si -2.0415 0.6805 -2.0416", "Si -0.6805 2.0416 2.0416"], "static_permittivity_in_r2SCAN_xx_yy_zz": [11.7, 11.7, 11.7], "supercells": {"small": {"atoms": 64, "nearest_image_Å": 10.9}, "main": {"atoms": 216, "nearest_image_Å": 16.3, "matrix": [[-3, -6, -3], [-3, 0, 3], [-3, 0, -3]], "k_point": [0.23, -0.23, -0.25]}, "large": {"atoms": 512, "nearest_image_Å": 21.8}}}, "run_times": ["search of many r²SCAN relaxations, four at a time, in the small cell, 11 runs (64 atoms): 365 to 1,059 s each on 16 vCPUs (AMD EPYC).", "r²SCAN relaxation, in the main cell, 25 runs: 70 to 343 s each on 8 vCPUs (AMD EPYC).", "HSE06 band edges, in the primitive cell (2 atoms): 7 s on 32 vCPUs (AMD EPYC).", "r²SCAN band edges, in the primitive cell, 2 runs (2 atoms): 6 to 14 s each on 32 vCPUs (AMD EPYC).", "HSE06 relaxation, in the main cell, 10 runs: 7 to 23 s each on one H100.", "r²SCAN single point, in the main cell on 2×2×2 k-points, 15 runs: 87 to 285 s each on 16 vCPUs (AMD EPYC, Intel Xeon).", "r²SCAN single point, in the main cell, 5 runs: 68 to 131 s each on 8 vCPUs (AMD EPYC).", "r²SCAN relaxation, in the large cell: 113 s on 32 vCPUs (AMD EPYC).", "r²SCAN relaxation, in the large cell, 3 runs: 9 to 17 s each on one H100."]}